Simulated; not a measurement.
{"subject": "A step of wet etching: the Si–O bond of Si(OSiH₃)₂(OH)–OSiH₃, attacked in water by OH⁻, with 3 further water molecules", "context": "The cluster is a free molecule that stands for one site of SiO₂, with no lattice to hold it. The etchant is met in TMAH, KOH and ammonia baths. Clusters and etchants are crossed systematically, so this needn't be a workable etch, and one step's rate isn't a film's etch rate.", "cluster_smiles": "O[Si:1](O[SiH3])(O[SiH3])[O:2][SiH3]", "etchant_smiles": "[OH-:3]", "numbered_atoms": "1 is the centre, 2 leaves it, and 3 or an atom like it attacks. Protons on N, O, S and halogens are free to move, so the names are of the starting forms.", "total_charge": -1, "method": {"search": "A learned potential (OrbMol-v2), with a correction for the solvent that we fitted to DFT, searched at random for the complexes, intermediates and saddles, with protons passing directly or by way of the other molecules. It kept only paths on which the named etchant breaks the named bond, though a water may bind the centre too, and which leave the cluster's other bonds whole. So an attack by another of the molecules, on another bond or on a capping group may be faster. Most of that search ran on a quicker network that we taught to copy the potential, which then refined the lowest. All structures are closed shells, so no path by way of radicals, or of the solid's own electrons and holes, was searched.", "structures_and_vibrations": "B3LYP-D4 in PySCF, in a C-PCM continuum of water with SMD's radii (but at least 2 Å for metals), then converged the lowest candidates, followed each saddle downhill to both its ends by relaxations in short steps, and gave the vibrations, by differences of its forces. Its basis is def2-SVP on H to F, and def2-TZVP on heavier atoms without the main groups' f functions, with diffuse functions on N, chalcogens and halogens. Every structure, vibration and energy here is from DFT or beyond. ", "energies": "Final energies are single points by PySCF, in the def2-TZVPD basis with density fitting, in SMD's continuum of water at 25 °C, with SMD18's radii for Br and I and at least 2 Å for each metal. Elements past Kr have def2's scalar-relativistic core potentials, and there is no other relativity, no spin–orbit coupling and no counterpoise correction. The second continuum is C-PCM, with 1.2 times the van der Waals radii (1.32 Å for H, and at least 2.4 Å for metals) and no surface tensions. The values in a vacuum are on the same structures. There most ions with two or more negative charges don't bind their last electrons, which only the basis holds in. CCSD(T) is a composite estimate of its basis limit in a vacuum, with ωB97M-V's solvation energy added: Hartree–Fock in quadruple zeta, MP2's correlation extrapolated from triple and quadruple zeta (both by PySCF), and Psi4's DLPNO-CCSD(T) less its local MP2 in triple zeta, with its normal cut-offs, but for a tight one on pairs and looser ones on triples. The bases are jun-cc-pV(n+d)Z for H, B to F and Al to Cl, cc-pwCVnZ for the d block, and aug-cc-pwCVnZ less its highest diffuse shell for the heavier p block, with core potentials from Cu on. The d block's outer cores and the heavier p block's d shells are correlated, and other cores are frozen. On 14 small reactions of ours, the local approximation was 0.014 eV (0.6% of their mean size) from canonical CCSD(T) on average, and at most 0.04 eV (3%), and bound every complex a little too weakly.", "charges_and_bond_orders": "Charges, Wiberg's bond orders (both in intrinsic atomic orbitals) and frontier levels are ωB97M-V's in SMD. Atoms are numbered by their lines in that point's own structure, and angles are in degrees.", "free_energies": "A free energy adds to each method's energy the zero-point and thermal terms of a rigid rotor and harmonic oscillator, with Grimme's free-rotor entropy for soft modes, at 1 mol/L. Each state is the lowest arrangement that was found for it, with no symmetry number or entropy of conformers, so values are for one bond. Changes of conformer and of hydrogen bonds, the moves of protons away from an intermediate's centre or within the reactants' and products' complexes, and a metal's uptake of water are all taken to be fast.", "barriers_and_rates": "The barrier is the largest rise in free energy along the path, from the separate reactants, their complex, or any intermediate that is reached before that rise's top. B3LYP-D4, with estimated thermal terms, judges which minima off the path are so reached. But where such a minimum seemed deep enough to raise the barrier, and its way in lay within about 30 kJ/mol of that top, ωB97M-V at 25 °C settles it for all methods. Every method's barrier is along the path that is lowest by ωB97M-V, which needn't be its own lowest. Rates are Eyring's, with no tunnelling or recrossing. The continuum is that of pure water at 25 °C at every temperature, which is a rough stand-in for a hot or concentrated bath, and its own entropy is counted in the energy. Bringing molecules together costs a gas's entropy here, so a barrier from the separate reactants probably grows too fast with temperature, by roughly 15 kJ/mol in 100 K, and these rates give no reliable activation energy."}, "known_errors": "These calculations missed their check against measurements, in every method. On 31 measured rates of molecules in water, ωB97M-V's barriers are 13 kJ/mol (17%) off on average, which is over a hundredfold in rate. It orders 49 of 53 clearly different pairs of molecules' rates rightly, but its differences are about as far off as the measured ones are large. Against 19 etch rates of Si, Ge and their compounds, each taken as one site's barrier, it's 27 kJ/mol (30%) off, and orders only 16 of 21 clear pairs rightly, so it doesn't predict selectivities. Its 22 activation energies are 30 kJ/mol (51%) too low on average. No molecule tested an oxidation, fluoride's attack on Si, or any bond of Si or Ge but Si–O, and nothing tested HfO₂, ZrO₂, a low-k film or any III–V compound but AlN. For Si–O bonds, ωB97M-V's barriers are 13 kJ/mol (19%) too high on average for four methylsiloxanes with H₃O⁺ and OH⁻, but 30 (30%) too low against six etch rates of silica. Water's own path also runs in such a bath, so a barrier above water's doesn't mean that this etchant slows the step. In our own tests, three new searches in place of the one, with an earlier and less thorough way of following them up, moved 102 barriers by 4 kJ/mol (6%) on average, 13 of them by over 10, and by at most 26. Converging and vibrating the structures again in a triple-zeta basis on every atom moved 21 smaller cases' barriers by 1.2 kJ/mol (1.4%) on average, and by at most 4. The forces leave out the grid's response. Adding it, on a finer grid, moved 34 structures' free energies by 0.3 kJ/mol on average (0.4% of a typical barrier), and by at most 3.", "separate_reactants": {"about": "The zero of every level is the cluster alone at 1 mol/L, and the etchant together with its waters at 1 mol/L, each in the continuum.", "cluster": {"centre": "Si2", "centre's_charge": 1.96, "centre's_neighbours": [{"atoms": "Si2–O7", "group": "O(Si), which leaves", "length_ang": 1.622, "bond_order": 0.72, "charge": -1.02, "hydrogen_bonds_accepted": 0}, {"atoms": "Si2–O1", "group": "OH", "length_ang": 1.63, "bond_order": 0.76, "charge": -0.91, "hydrogen_bonds_accepted": 0, "angle_from_the_leaving_atom": 111}, {"atoms": "Si2–O3", "group": "O(Si)", "length_ang": 1.622, "bond_order": 0.72, "charge": -1.02, "hydrogen_bonds_accepted": 0, "angle_from_the_leaving_atom": 109}, {"atoms": "Si2–O5", "group": "O(Si)", "length_ang": 1.616, "bond_order": 0.73, "charge": -1.02, "hydrogen_bonds_accepted": 0, "angle_from_the_leaving_atom": 110}], "highest_filled_eV": -11.045, "lowest_empty_eV": 0.694}, "etchant_with_its_waters": {"molecules": "OH⁻ + 3 H₂O", "highest_filled_eV": -9.85}}, "mechanism": "associative: the centre takes a new group, and the bond breaks afterwards", "lowest_path_found": [{"point": "the reactants' complex", "molecules": "Si₄H₉O₄⁻ + 4 H₂O", "free_energy_at_25_C_kJ_per_mol": {"ωB97M-V": -24.0, "PBE0-D3(BJ)": -23.9, "r²SCAN-D4": -26.7, "LC-ωPBE-D3(BJ)": -19.7, "CCSD(T)": -23.0, "ωB97M-V in C-PCM": -23.1}, "energy_without_thermal_terms_by_ωB97M-V_kJ_per_mol": -93.5, "centre": "Si2", "centre's_charge": 1.88, "centre's_neighbours": [{"atoms": "Si2–O7", "group": "O(Si), which leaves", "length_ang": 1.646, "bond_order": 0.69, "charge": -1.02, "hydrogen_bonds_accepted": 0}, {"atoms": "Si2–O1", "group": "O", "length_ang": 1.586, "bond_order": 0.92, "charge": -1.04, "hydrogen_bonds_accepted": 3, "angle_from_the_leaving_atom": 112}, {"atoms": "Si2–O3", "group": "O(Si)", "length_ang": 1.641, "bond_order": 0.7, "charge": -1.02, "hydrogen_bonds_accepted": 0, "angle_from_the_leaving_atom": 106}, {"atoms": "Si2–O5", "group": "O(Si)", "length_ang": 1.644, "bond_order": 0.69, "charge": -1.02, "hydrogen_bonds_accepted": 0, "angle_from_the_leaving_atom": 106}]}, {"point": "saddle 1", "what": "Between the two ends of its descents, Si2–O9 forms, H13 moves from O12 to O1 and H28 moves from O9 to O12.", "unstable_mode_per_cm": "197i", "that_mode_mostly_changes": ["O12–H28", "Si2–O9", "O9–H28"], "free_energy_at_25_C_kJ_per_mol": {"ωB97M-V": 47.8, "PBE0-D3(BJ)": 51.6, "r²SCAN-D4": 41.7, "LC-ωPBE-D3(BJ)": 54.1, "CCSD(T)": 57.3, "ωB97M-V in C-PCM": 40.8}, "energy_without_thermal_terms_by_ωB97M-V_kJ_per_mol": -35.2, "centre": "Si2", "centre's_charge": 1.86, "centre's_neighbours": [{"atoms": "Si2–O7", "group": "O(Si), which leaves", "length_ang": 1.652, "bond_order": 0.68, "charge": -1.01, "hydrogen_bonds_accepted": 0}, {"atoms": "Si2–O1", "group": "OH", "length_ang": 1.649, "bond_order": 0.75, "charge": -0.91, "hydrogen_bonds_accepted": 1, "angle_from_the_leaving_atom": 118}, {"atoms": "Si2–O3", "group": "O(Si)", "length_ang": 1.659, "bond_order": 0.68, "charge": -1.02, "hydrogen_bonds_accepted": 0, "angle_from_the_leaving_atom": 118}, {"atoms": "Si2–O5", "group": "O(Si)", "length_ang": 1.704, "bond_order": 0.6, "charge": -1.03, "hydrogen_bonds_accepted": 0, "angle_from_the_leaving_atom": 96}, {"atoms": "Si2–O9", "group": "OH₂", "length_ang": 2.111, "bond_order": 0.3, "charge": -0.76, "hydrogen_bonds_accepted": 0, "angle_from_the_leaving_atom": 84}], "other_changing_bonds": [{"atoms": "O9–H28", "length_ang": 1.083, "bond_order": 0.56}, {"atoms": "O12–H13", "length_ang": 1.646, "bond_order": 0.15}, {"atoms": "O12–H28", "length_ang": 1.386, "bond_order": 0.29}]}, {"point": "intermediate 1", "what": "an adduct", "molecules": "Si₄H₁₁O₅⁻ + 3 H₂O", "free_energy_at_25_C_kJ_per_mol": {"ωB97M-V": -4.4, "PBE0-D3(BJ)": 5.5, "r²SCAN-D4": -3.2, "LC-ωPBE-D3(BJ)": 4.1, "CCSD(T)": 1.8, "ωB97M-V in C-PCM": -7.4}, "energy_without_thermal_terms_by_ωB97M-V_kJ_per_mol": -98.1, "centre": "Si2", "centre's_charge": 1.84, "centre's_neighbours": [{"atoms": "Si2–O7", "group": "O(Si), which leaves", "length_ang": 1.794, "bond_order": 0.52, "charge": -1.02, "hydrogen_bonds_accepted": 1}, {"atoms": "Si2–O1", "group": "OH", "length_ang": 1.696, "bond_order": 0.66, "charge": -0.87, "hydrogen_bonds_accepted": 1, "angle_from_the_leaving_atom": 90}, {"atoms": "Si2–O3", "group": "O(Si)", "length_ang": 1.745, "bond_order": 0.55, "charge": -1.03, "hydrogen_bonds_accepted": 0, "angle_from_the_leaving_atom": 178}, {"atoms": "Si2–O5", "group": "O(Si)", "length_ang": 1.68, "bond_order": 0.65, "charge": -1.01, "hydrogen_bonds_accepted": 0, "angle_from_the_leaving_atom": 90}, {"atoms": "Si2–O9", "group": "OH", "length_ang": 1.698, "bond_order": 0.66, "charge": -0.88, "hydrogen_bonds_accepted": 1, "angle_from_the_leaving_atom": 89}]}, {"point": "saddle 2", "what": "Between the two ends of its descents, Si2–O7 breaks.", "unstable_mode_per_cm": "164i", "that_mode_mostly_changes": ["Si2–O7"], "free_energy_at_25_C_kJ_per_mol": {"ωB97M-V": 25.4, "PBE0-D3(BJ)": 33.3, "r²SCAN-D4": 22.6, "LC-ωPBE-D3(BJ)": 35.1, "CCSD(T)": 32.7, "ωB97M-V in C-PCM": 22.4}, "energy_without_thermal_terms_by_ωB97M-V_kJ_per_mol": -60.1, "centre": "Si2", "centre's_charge": 1.88, "centre's_neighbours": [{"atoms": "Si2–O7", "group": "O(Si), which leaves", "length_ang": 2.322, "bond_order": 0.22, "charge": -1.02, "hydrogen_bonds_accepted": 2}, {"atoms": "Si2–O1", "group": "OH", "length_ang": 1.647, "bond_order": 0.74, "charge": -0.89, "hydrogen_bonds_accepted": 1, "angle_from_the_leaving_atom": 84}, {"atoms": "Si2–O3", "group": "O(Si)", "length_ang": 1.679, "bond_order": 0.63, "charge": -1.03, "hydrogen_bonds_accepted": 0, "angle_from_the_leaving_atom": 176}, {"atoms": "Si2–O5", "group": "O(Si)", "length_ang": 1.645, "bond_order": 0.68, "charge": -1.01, "hydrogen_bonds_accepted": 0, "angle_from_the_leaving_atom": 81}, {"atoms": "Si2–O9", "group": "OH", "length_ang": 1.651, "bond_order": 0.74, "charge": -0.9, "hydrogen_bonds_accepted": 0, "angle_from_the_leaving_atom": 80}]}, {"point": "the products' complex", "molecules": "Si₃H₈O₄ + SiH₃O⁻ + 3 H₂O", "free_energy_at_25_C_kJ_per_mol": {"ωB97M-V": -13.0, "PBE0-D3(BJ)": -17.1, "r²SCAN-D4": -24.4, "LC-ωPBE-D3(BJ)": -5.8, "CCSD(T)": -8.8, "ωB97M-V in C-PCM": -17.0}, "energy_without_thermal_terms_by_ωB97M-V_kJ_per_mol": -91.0, "centre": "Si2", "centre's_charge": 1.92, "centre's_neighbours": [{"atoms": "Si2–O7", "group": "O(Si), which leaves", "length_ang": 3.55, "bond_order": 0, "charge": -1.03, "hydrogen_bonds_accepted": 3}, {"atoms": "Si2–O1", "group": "OH", "length_ang": 1.617, "bond_order": 0.81, "charge": -0.96, "hydrogen_bonds_accepted": 0}, {"atoms": "Si2–O3", "group": "O(Si)", "length_ang": 1.65, "bond_order": 0.67, "charge": -1.02, "hydrogen_bonds_accepted": 1}, {"atoms": "Si2–O5", "group": "O(Si)", "length_ang": 1.626, "bond_order": 0.72, "charge": -1.02, "hydrogen_bonds_accepted": 0}, {"atoms": "Si2–O9", "group": "OH", "length_ang": 1.63, "bond_order": 0.77, "charge": -0.94, "hydrogen_bonds_accepted": 0}], "imaginary_modes_counted_as_real_per_cm": ["32i"]}], "barrier": {"at_25_C_kJ_per_mol": {"ωB97M-V": 71.8, "PBE0-D3(BJ)": 75.4, "r²SCAN-D4": 68.4, "LC-ωPBE-D3(BJ)": 73.8, "CCSD(T)": 80.3, "ωB97M-V in C-PCM": 63.9}, "range_over_the_methods_kJ_per_mol": 16.4, "that_range_as_percent_of_ωB97M-V's_barrier": 23, "by_ωB97M-V_it_runs": "from the reactants' complex to saddle 1", "its_parts_by_ωB97M-V_kJ_per_mol": {"energy_in_a_vacuum": 42.7, "the_continuum": 15.6, "zero_point_energy": -0.4, "thermal_enthalpy": -8.8, "minus_T_times_entropy": 22.7}, "the_same_rise_by_the_structures'_B3LYP-D4_kJ_per_mol": 83.9}, "rates": [{"celsius": 25, "barrier_by_ωB97M-V_kJ_per_mol": 71.8, "log10_of_the_rate_per_second_with_1_mol_per_L_of_etchant": {"ωB97M-V": 0.2, "PBE0-D3(BJ)": -0.4, "r²SCAN-D4": 0.8, "LC-ωPBE-D3(BJ)": -0.1, "CCSD(T)": -1.3, "ωB97M-V in C-PCM": 1.6}, "log10_of_the_dilute_rate_constant_from_the_separate_reactants_by_ωB97M-V_L_per_mol_s": 4.4}, {"celsius": 80, "barrier_by_ωB97M-V_kJ_per_mol": 74.7, "log10_of_the_rate_per_second_with_1_mol_per_L_of_etchant": {"ωB97M-V": 1.8, "PBE0-D3(BJ)": 1.3, "r²SCAN-D4": 2.3, "LC-ωPBE-D3(BJ)": 1.5, "CCSD(T)": 0.6, "ωB97M-V in C-PCM": 3.0}}], "net_reaction": {"about": "That bond's reaction with the neutral reagent, between separate molecules in the continuum with no explicit water, each at 1 mol/L but for water, which is pure. Against eight measured equilibria, ωB97M-V's net reactions are 28 kJ/mol (109%) too favourable for the four in which HF replaces a borate's OH, and 6 (47%) off on average for the rest.", "smiles": "O + O[Si](O[SiH3])(O[SiH3])O[SiH3] >> O[SiH3] + O[Si](O)(O[SiH3])O[SiH3]", "free_energy_at_25_C_kJ_per_mol": {"ωB97M-V": 3.9, "PBE0-D3(BJ)": 5.3, "r²SCAN-D4": 3.0, "LC-ωPBE-D3(BJ)": 7.3, "CCSD(T)": 6.0, "ωB97M-V in C-PCM": 4.2}, "energy_without_thermal_terms_by_ωB97M-V_kJ_per_mol": 19.4}, "starts_in_the_search": 8418, "series": ["Si–OSiH₃, with OH or OSiH₃ on the centre, in which what changes is the number of OSiH₃ groups on the centre", "Si(OSiH₃)₂R–OSiH₃, in which what changes is the group R on the centre", "Si(OH)–OSiH₃, with OSiH₃ or NHSiH₃ on the centre, in which what changes is the number of NHSiH₃ groups on the centre", "M(OSiH₃)₂(OH)–OSiH₃, in which what changes is the element M", "Si(OSiH₃)₂(OH)–OSiH₃ with each etchant"], "structures_ang": {"the separate cluster": ["O -2.136 1.673 -0.412", "Si -0.853 0.694 -0.181", "O -0.679 -0.334 -1.424", "Si -0.400 -1.881 -1.924", "O -1.164 -0.119 1.180", "Si -0.639 -0.753 2.608", "O 0.509 1.562 -0.025", "Si 2.131 1.660 -0.311", "H -2.162 2.243 -1.194", "H -0.120 -2.741 -0.749", "H 0.766 -1.879 -2.837", "H -1.598 -2.378 -2.639", "H -0.802 -2.225 2.562", "H 0.788 -0.408 2.813", "H -1.459 -0.191 3.706", "H 2.403 2.894 -1.083", "H 2.575 0.473 -1.080", "H 2.839 1.712 0.989"], "the reactants' complex": ["O -0.150 -0.458 0.161", "Si -0.520 0.978 -0.403", "O -1.990 1.513 0.092", "Si -3.432 0.989 0.679", "O 0.545 2.141 0.060", "Si 2.040 2.301 0.726", "O -0.557 1.012 -2.048", "Si -0.092 0.109 -3.341", "O -1.811 -2.444 -0.506", "O 2.737 -1.627 2.305", "O 0.095 -0.779 2.775", "O 2.181 -1.562 -0.462", "H 2.697 -0.870 -0.901", "H -4.157 2.162 1.220", "H -4.236 0.373 -0.405", "H -3.225 -0.008 1.758", "H 2.044 1.802 2.122", "H 3.044 1.543 -0.062", "H 2.389 3.740 0.716", "H 1.388 0.053 -3.432", "H -0.622 -1.273 -3.230", "H -0.636 0.750 -4.561", "H -1.183 -1.709 -0.259", "H 1.836 -1.352 2.589", "H 2.662 -1.637 1.325", "H -0.047 -0.659 1.789", "H -0.510 -1.490 3.032", "H -1.784 -2.466 -1.473", "H 1.296 -1.133 -0.265"], "saddle 1": ["O 0.888 -0.162 -1.316", "Si 0.699 -0.187 0.322", "O 1.566 -1.255 1.248", "Si 2.883 -1.037 2.217", "O 1.699 1.160 0.622", "Si 1.451 2.631 1.287", "O -0.674 0.468 0.966", "Si -2.220 0.026 1.307", "O -0.515 -1.887 0.018", "O -2.606 0.041 -2.964", "O -0.633 1.968 -2.442", "O -0.843 -1.810 -2.406", "H 0.344 -0.812 -1.856", "H 4.078 -0.638 1.435", "H 2.624 -0.026 3.271", "H 3.150 -2.344 2.865", "H 2.754 3.343 1.308", "H 0.487 3.443 0.499", "H 0.951 2.538 2.683", "H -2.860 1.217 1.921", "H -2.983 -0.333 0.088", "H -2.278 -1.089 2.283", "H -0.052 -2.681 0.322", "H -1.972 -0.727 -2.793", "H -3.223 0.020 -2.216", "H -1.389 1.372 -2.650", "H 0.019 1.355 -2.045", "H -0.718 -2.005 -1.040", "H -0.626 -2.591 -2.933"], "intermediate 1": ["O -1.552 0.398 0.191", "Si 0.041 0.243 -0.368", "O 0.548 1.377 0.859", "Si 1.649 1.393 2.053", "O 0.558 1.250 -1.610", "Si 1.233 2.746 -1.601", "O -0.514 -0.958 -1.579", "Si -0.459 -0.908 -3.210", "O 1.097 -0.922 0.274", "O -2.031 -0.179 2.809", "O -1.584 -3.142 -0.202", "O -0.338 -2.343 2.283", "H -2.168 -0.144 -0.323", "H 1.647 2.749 2.664", "H 3.031 1.119 1.574", "H 1.339 0.413 3.129", "H 0.332 3.766 -1.009", "H 1.475 3.108 -3.021", "H 2.535 2.777 -0.889", "H -1.062 -2.173 -3.712", "H -1.243 0.217 -3.786", "H 0.926 -0.832 -3.744", "H 1.137 -1.715 -0.280", "H -1.612 0.488 3.373", "H -1.868 0.128 1.881", "H -1.225 -2.958 0.691", "H -1.232 -2.404 -0.750", "H 0.290 -1.856 1.710", "H -0.949 -1.636 2.593"], "saddle 2": ["O -1.036 0.353 0.963", "Si 0.520 0.466 0.435", "O 1.047 1.665 1.485", "Si 0.384 2.727 2.536", "O 0.744 1.222 -1.009", "Si 1.481 2.601 -1.519", "O -0.085 -1.281 -0.971", "Si 0.533 -1.321 -2.471", "O 1.631 -0.671 0.881", "O -2.689 -1.035 -0.754", "O -0.479 -3.459 0.508", "O -1.240 -1.936 2.734", "H -1.706 -0.085 0.390", "H -0.186 2.032 3.719", "H -0.692 3.528 1.897", "H 1.454 3.647 2.993", "H 1.359 2.643 -2.995", "H 2.916 2.604 -1.143", "H 0.825 3.799 -0.938", "H 0.345 -2.678 -3.071", "H -0.123 -0.364 -3.409", "H 1.999 -1.047 -2.511", "H 1.514 -1.494 0.382", "H -1.734 -1.221 -0.995", "H -3.024 -0.463 -1.461", "H -0.338 -2.677 -0.102", "H -1.221 -3.948 0.122", "H -1.208 -1.060 2.304", "H -0.995 -2.547 2.001"], "the products' complex": ["O 1.118 0.678 1.164", "Si -0.147 -0.299 1.412", "O -0.093 -1.529 0.313", "Si -0.939 -2.887 -0.105", "O -0.053 -0.945 2.901", "Si 0.593 -2.101 3.877", "O 0.969 2.118 -0.936", "Si 1.877 3.401 -1.303", "O -1.586 0.460 1.321", "O -1.685 1.995 -0.858", "O -1.803 0.038 -2.880", "O 0.861 -0.189 -2.235", "H 1.102 1.287 0.336", "H -1.442 -3.566 1.114", "H -2.083 -2.517 -0.974", "H -0.021 -3.781 -0.845", "H 1.786 -1.556 4.567", "H 0.985 -3.283 3.071", "H -0.427 -2.490 4.876", "H 1.069 4.526 -1.866", "H 2.929 3.090 -2.320", "H 2.596 3.952 -0.112", "H -1.712 1.052 0.522", "H -0.695 2.140 -0.922", "H -1.869 1.355 -1.582", "H -2.250 -0.756 -2.550", "H -0.840 -0.121 -2.705", "H 0.953 0.716 -1.812", "H 0.808 -0.788 -1.470"]}, "run_times": ["search by a learned potential (OrbMol-v2) plus a model of solvation (29 atoms): 999 s on 32 vCPUs (AMD EPYC).", "convergence of saddles, with the descents to their ends, by B3LYP-D4 in C-PCM water, in PySCF, 2 runs (29 atoms): 656 to 778 s each on 16 vCPUs (AMD EPYC).", "relaxation of the lowest candidates by B3LYP-D4 in C-PCM water, in PySCF, 3 runs (29 atoms): 451 to 599 s each on 16 vCPUs (AMD EPYC).", "vibrations by B3LYP-D4 in C-PCM water, in PySCF, 5 runs (29 atoms): 597 to 822 s each on 32 vCPUs (AMD EPYC).", "search by a learned potential (OrbMol-v2) plus a model of solvation, 3 runs (11 to 18 atoms): 133 to 298 s each on 16 vCPUs (AMD EPYC).", "relaxation of the lowest candidates by B3LYP-D4 in C-PCM water, in PySCF (18 atoms): 395 s on 8 vCPUs (AMD EPYC).", "vibrations by B3LYP-D4 in C-PCM water, in PySCF, 2 runs (15 to 18 atoms): 145 to 315 s each on 16 vCPUs (AMD EPYC).", "relaxation of the lowest candidates by B3LYP-D4 in C-PCM water, in PySCF, 4 runs (3 to 15 atoms): 17 to 315 s each on 4 vCPUs (AMD EPYC, Intel Xeon).", "vibrations by B3LYP-D4 in C-PCM water, in PySCF, 3 runs (3 to 11 atoms): 7 to 101 s each on 4 vCPUs (AMD EPYC).", "search by a learned potential (OrbMol-v2) plus a model of solvation, 2 runs (3 to 6 atoms): 10 to 18 s each on 4 vCPUs (AMD EPYC).", "def2-TZVPD single points in PySCF, in four functionals in SMD water, and in ωB97M-V also in C-PCM and a vacuum, 5 runs (29 atoms): 463 to 605 s each on 8 vCPUs (AMD EPYC).", "def2-TZVPD single points in PySCF, in four functionals in SMD water, and in ωB97M-V also in C-PCM and a vacuum, 5 runs (3 to 18 atoms): 18 to 286 s each on 4 vCPUs (AMD EPYC)."]}